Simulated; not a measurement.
{"material": "amorphous Ge₂₈As₂₃Te₃₀Se₁₉", "family": "infrared chalcogenide glasses", "design": {"base": "As", "second": "Se", "second_percent": 19, "third": "Ge", "third_percent": 28, "fourth": "Te", "fourth_percent": 30}, "nominal_atomic_percent": {"As": 23.0, "Ge": 28.0, "Se": 19.0, "Te": 30.0}, "method": "One cell of this glass, which learned potentials quenched from the melt and DFT then relaxed. One cell's values scatter about the glass's. The melts were cooled under a load, which was chosen to bring six trial glasses near their measured densities. So fast a quench leaves more disorder than a real glass has, and the composition may really crystallise or unmix. VASP then calculated the cells in r²SCAN+rVV10 at one k-point, without spin. A cell counts as relaxed if no force is over 0.15 eV/Å. A learned potential proposes how the ions follow a strain or a field, and directions in which it slides are pinned. That can leave one cell's modulus a fifth too high. The moduli are Voigt's averages, an upper bound. Neighbours are counted within 0.4 Å of the sum of their covalent radii but not across four-membered rings, and their means are over the atoms. The mean bond length averages each kind of bond's median. The formation energy is from the elements' crystals and molecules, whose runs had their own cutoff and k-meshes, with no correction. The electrons' responses are plain r²SCAN's. The spectrum is of independent electrons on a finer mesh, with the empty bands raised by HSE06's shift. Tauc's line is fitted where α is 100,000 to 400,000 per cm. The index is at 1550 nm, from that spectrum alone. The index leaves out the defects' absorption, below the Tauc gap or under 0.25 eV in r²SCAN. A nearly gapless cell's index can be a fifth from the others'.", "check_against_measurements": {"summary": "Against measurements on chalcogenide films and glasses, this method's mean error, and its root-mean-square error in a change, were: density 3% low and 4% (32 cases, and 1 with no value); Young's modulus 14% low and 20% (32 cases); index 7% high and 11% (18 cases); dielectric constant κ 4% high and 24% (8 cases, and 2 with no value); Tauc gap 22% low and 29% (27 cases). Over amorphous materials of all sorts, they were 1% high and 2% for 50 bond lengths, and 1% high and 13% for 53 coordination numbers. Between like materials the Tauc gap did no better than predicting no change. There were too few cases to judge dielectric constant κ. No formation energy or thermal conductivity was compared.", "properties": {"density": {"bar": "met", "least_change_taken_as_resolved": "10%"}, "Young's modulus": {"bar": "missed, with an error in a change of 20%, against a bar of 13% and 44% for predicting no change", "least_change_taken_as_resolved": "22%"}, "refractive index": {"bar": "missed, with an error in a change of 11%, against a bar of 3.5% and 22% for predicting no change", "least_change_taken_as_resolved": "13%"}, "mean bond length": {"bar": "missed, with an error in a change of 2.7% among films, against a bar of 2% and 22% for predicting no change", "least_change_taken_as_resolved": "4%"}, "mean coordination number": {"bar": "missed, with an error in a change of 13% (15% among films), against a bar of 10% and 69% for predicting no change", "least_change_taken_as_resolved": "17%"}}, "failed": {"Tauc gap, between like materials": "an error in a change of 29%, against a bar of 9% and 24% for predicting no change"}}, "atoms_in_the_cell": {"As": 24, "Ge": 29, "Se": 20, "Te": 31}, "density_g_per_cm3": 4.942, "youngs_modulus_gpa": 20.38, "mean_coordination": 2.808, "mean_bond_length_angstrom": 2.552, "formation_energy_ev_per_atom": 0.011, "bulk_modulus_gpa": 16.883, "shear_modulus_gpa": 7.845, "failures": [], "structure_from_the_learned_potential": {"cubic_cell_side_angstrom": 14.613, "positions_angstrom": {"As": [[12.255, 0.897, 8.708], [2.69, 2.35, 6.48], [8.134, 6.357, 13.093], [8.79, 9.483, 10.775], [11.509, 8.668, 7.849], [9.799, 4.965, 2.82], [3.723, 8.663, 9.916], [13.836, 8.645, 5.124], [5.361, 8.162, 8.109], [11.892, 0.264, 1.284], [6.977, 6.708, 0.646], [12.862, 1.548, 12.421], [1.407, 13.581, 6.757], [13.113, 10.301, 6.834], [11.823, 14.037, 11.865], [11.743, 13.08, 14.132], [4.679, 1.615, 7.749], [1.124, 1.142, 7.968], [12.98, 2.66, 10.244], [12.122, 5.48, 2.186], [13.374, 7.207, 8.71], [0.01, 10.664, 0.968], [13.608, 1.75, 6.803], [13.392, 6.5, 6.376]], "Ge": [[6.667, 13.651, 0.745], [7.851, 11.356, 5.239], [10.272, 2.05, 7.77], [5.647, 11.432, 1.587], [6.713, 6.811, 9.607], [10.959, 10.173, 9.717], [3.31, 10.324, 13.928], [14.148, 12.565, 14.098], [2.573, 6.886, 0.52], [10.862, 3.66, 10.826], [5.709, 4.718, 3.58], [11.635, 10.247, 2.31], [2.61, 0.322, 5.116], [0.436, 11.872, 11.925], [8.399, 13.567, 9.726], [12.065, 4.11, 0.102], [0.516, 0.724, 12.176], [14.548, 9.379, 8.592], [0.931, 4.565, 12.521], [9.516, 0.187, 11.556], [9.978, 13.825, 2.506], [7.147, 9.945, 8.248], [4.201, 11.297, 5.0], [7.6, 4.961, 5.971], [3.14, 6.207, 7.266], [1.025, 3.963, 2.055], [3.558, 14.174, 2.133], [6.471, 12.497, 11.057], [2.696, 6.901, 3.709]], "Se": [[9.039, 7.332, 9.738], [4.129, 7.859, 2.024], [1.87, 8.463, 13.494], [3.382, 4.605, 4.024], [2.316, 6.785, 9.55], [1.068, 14.367, 14.308], [6.671, 3.007, 4.939], [1.583, 0.633, 2.96], [6.069, 10.211, 3.679], [8.285, 9.172, 6.254], [7.922, 0.453, 2.182], [14.382, 3.443, 14.529], [0.435, 13.664, 10.403], [4.723, 0.356, 0.22], [2.842, 11.646, 12.033], [6.467, 6.667, 4.727], [2.025, 2.44, 11.643], [8.918, 2.507, 11.601], [10.29, 4.372, 8.56], [0.77, 6.605, 2.146]], "Te": [[4.354, 3.74, 9.26], [10.442, 2.167, 5.157], [5.015, 14.121, 4.36], [2.932, 11.577, 1.76], [7.024, 4.342, 8.684], [3.691, 14.49, 9.461], [10.328, 13.905, 5.066], [13.323, 3.544, 3.443], [10.358, 12.306, 8.434], [8.167, 13.084, 13.172], [13.455, 9.949, 10.987], [9.212, 7.369, 1.959], [3.156, 4.648, 14.057], [2.512, 8.56, 5.79], [12.531, 9.252, 0.075], [11.286, 8.631, 4.283], [0.869, 4.984, 6.36], [2.351, 10.442, 8.443], [13.592, 13.952, 5.737], [5.741, 6.659, 11.998], [10.213, 5.343, 5.437], [5.624, 0.4, 11.317], [6.626, 4.197, 1.193], [7.99, 0.782, 7.899], [5.898, 9.934, 14.048], [9.295, 8.74, 13.345], [9.287, 11.348, 2.006], [10.309, 2.175, 0.439], [11.547, 5.528, 12.534], [5.806, 12.017, 7.155], [13.431, 12.028, 2.923]]}}, "structure_relaxed_by_dft": {"cubic_cell_side_angstrom": 14.692, "positions_angstrom": {"As": [[12.292, 0.964, 8.809], [2.727, 2.464, 6.728], [8.158, 6.5, 13.063], [8.921, 9.576, 10.782], [11.616, 8.735, 7.795], [9.719, 5.041, 2.85], [3.8, 8.726, 9.833], [13.937, 8.633, 5.091], [5.465, 8.213, 8.039], [12.07, 0.253, 1.271], [7.015, 6.853, 0.573], [12.896, 1.516, 12.514], [1.509, 13.719, 6.898], [13.267, 10.314, 6.796], [11.875, 14.069, 11.945], [11.853, 13.119, 14.224], [4.696, 1.622, 7.98], [1.052, 1.205, 8.084], [13.043, 2.72, 10.367], [12.136, 5.483, 2.291], [13.456, 7.215, 8.624], [0.209, 10.79, 0.971], [13.633, 1.742, 6.833], [13.454, 6.467, 6.32]], "Ge": [[6.681, 13.799, 0.823], [7.841, 11.609, 5.235], [10.3, 2.134, 7.921], [5.51, 11.598, 1.405], [6.76, 6.892, 9.608], [11.133, 10.209, 9.723], [2.927, 10.148, 14.115], [14.282, 12.601, 14.11], [2.57, 6.695, 0.394], [10.911, 3.684, 10.963], [5.609, 4.768, 3.431], [11.793, 10.251, 2.369], [2.677, 0.475, 5.325], [0.383, 11.88, 11.907], [8.598, 13.526, 9.828], [12.054, 4.118, 0.178], [0.454, 0.664, 12.162], [0.003, 9.368, 8.575], [0.88, 4.476, 12.658], [9.562, 0.16, 11.694], [10.21, 13.879, 2.592], [7.241, 10.036, 8.27], [4.248, 11.613, 4.958], [7.368, 5.076, 5.94], [3.215, 6.235, 7.183], [0.939, 3.902, 2.099], [3.735, 14.515, 2.383], [6.622, 12.391, 11.158], [2.601, 6.851, 3.609]], "Se": [[9.109, 7.389, 9.768], [4.053, 7.788, 1.922], [2.029, 8.012, 13.229], [3.305, 4.55, 3.957], [2.361, 6.848, 9.449], [1.166, 14.394, 14.222], [6.593, 3.094, 4.858], [1.721, 0.864, 3.125], [6.063, 10.516, 3.539], [8.365, 9.421, 6.201], [8.045, 0.282, 2.384], [14.342, 3.343, 14.656], [0.263, 13.69, 10.389], [4.933, 0.753, 0.535], [2.657, 11.296, 11.939], [6.357, 6.752, 4.545], [1.947, 2.385, 11.624], [8.975, 2.49, 11.724], [10.341, 4.454, 8.726], [0.702, 6.53, 2.018]], "Te": [[4.521, 3.699, 9.596], [10.323, 2.401, 5.293], [5.143, 14.332, 4.635], [2.945, 12.104, 1.801], [7.064, 4.351, 8.715], [3.684, 14.456, 9.549], [10.566, 14.152, 5.156], [13.307, 3.515, 3.507], [10.667, 12.433, 8.547], [8.192, 13.152, 13.364], [13.582, 9.862, 11.014], [9.235, 7.444, 1.958], [3.124, 4.353, 14.204], [2.467, 8.509, 5.686], [12.838, 9.25, 0.205], [11.364, 8.643, 4.326], [0.874, 4.963, 6.451], [2.394, 10.451, 8.325], [13.748, 14.005, 5.822], [5.755, 6.869, 11.991], [9.991, 5.454, 5.489], [5.592, 0.118, 11.488], [6.65, 4.328, 1.055], [8.16, 0.625, 7.96], [5.673, 10.126, 13.98], [9.41, 8.829, 13.341], [9.468, 11.403, 2.134], [10.363, 2.126, 0.571], [11.521, 5.563, 12.692], [5.817, 12.108, 7.26], [13.607, 12.026, 2.948]]}}, "run_times": ["melt and quench on a learned NEP in LAMMPS, and an anneal on PET-MAD-S 1.6, 6 runs (96 to 104 atoms): 970 to 1,148 s each on 4 vCPUs (AMD EPYC).", "r²SCAN+rVV10 relaxation in VASP, 6 runs (96 to 104 atoms): 330 to 967 s each on 16 vCPUs (AMD EPYC, Intel Xeon).", "r²SCAN response to a field in VASP, 4 runs (96 to 104 atoms): 1,526 to 2,814 s each on 16 vCPUs (AMD EPYC, Intel Xeon).", "r²SCAN+rVV10 force constants in VASP, 4 runs (96 to 104 atoms): 473 to 683 s each on 16 vCPUs (AMD EPYC, Intel Xeon).", "r²SCAN+rVV10 elastic constants in VASP, 6 runs (96 to 104 atoms): 668 to 1,226 s each on 16 vCPUs (AMD EPYC, Intel Xeon).", "HSE06 levels in VASP, 4 runs (96 to 104 atoms): 202 to 267 s each on 16 vCPUs (AMD EPYC, Intel Xeon).", "r²SCAN optical spectrum in VASP, 4 runs (96 to 104 atoms): 410 to 936 s each on 16 vCPUs (AMD EPYC, Intel Xeon)."]}